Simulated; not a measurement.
{"formula": "InBO3", "space_group": "R-3c", "property": "point defect", "of": {"defect": "Er on In's site"}, "method": {"name": "r²SCAN supercell at one k-point, searched from several starting structures in PBEsol, corrected for its size, and set against HSE06's band edges, with the 4f electrons of Er held in the core, as many as Er³⁺ has", "program": "VASP 6.6.1, with our DFT code for the band edges and the permittivity, and pydefect 0.10.1 for the correction", "known_error": "This sort of defect wasn't checked systematically, but donors' levels deeper than 0.1 eV were 0.4 eV from measured ones on average, and anion vacancies' 0.6 eV; any level at which the 4f shell of Er gains or loses an electron is missing, and so is any charge that needs one; formation energies were 0.5 eV off for Schottky and Frenkel pairs, nearly all in halides, and a like calculation of neutral oxygen vacancies was 0.8 eV off."}, "notes": ["Charges from +2 to −2 were calculated, in a supercell of 80 atoms whose images lie 9.7 Å apart. There, at one mean-value k-point, away from Γ, VASP relaxed twelve defect structures with PBEsol, and then, with r²SCAN, the best at each charge that the defect held. A relaxation stops, often at its first step in the second functional, once it is predicted to gain under 4 meV more in the first or 8 meV in the second, and that gain is counted. One that runs out of steps may have up to 50 meV left. The size correction (after Kumagai and Oba) uses a static permittivity of 9.3 to 9.5 by axis.", "The 4f electrons of Er are held in the core, so any band edge, level or trapping that they would bring is left out.", "O₂ is taken as no richer than at 1000 K and 1 bar, and all else is at 0 K.", "An electron that might trap itself beside it wasn't sought. Only the nearest neighbours are listed, so longer bonds may be left out. HSE06 often makes so wide a gap too narrow, by a few tenths of an eV or, in the widest, by over 2 eV, so levels may lie further from one edge or both than is given, and one just inside the true gap may be missed. The edges' error also passes into the formation energies of charged states, and of those with a shallow or localised carrier.", "The remaining notes are on the crystal's structure and ground state.", "The gap in r²SCAN is typically 20 to 30% too narrow, by our tests."], "caution": "Some of these results are doubtful; see the notes after them.", "structure": {"cell": {"a": 4.841, "c": 15.511}, "sites": [["In", "6b", 0, 0, 0], ["B", "6a", 0, 0, 0.25], ["O", "18e", 0.2844, 0, 0.25]], "relaxed_in": "r²SCAN", "starting_structure": "a measured one from the Crystallography Open Database"}, "values": {"host_band_gap_eV": 4.7, "stable_charges": [0], "transition_levels": [], "formation_energy_with_fermi_level_at_valence_band_top_eV": {"0": 0.23}, "formation_energy_with_fermi_level_in_mid_gap_eV": 0.23, "growth_for_these_energies": {"favours_the_defect": "most", "chemical_potentials_from_elements_at_0_K_eV": {"Er": -8.64, "In": -2.98}, "in_equilibrium_with": ["solid ErBO₃ from the Materials Project"]}}, "ground_state": {"method": "r²SCAN", "program": "our DFT code", "energy_above_hull_meV_per_atom": 0, "magnetic_order": "none"}, "notes_on_the_results": {"notes": ["Aligned by the mean electrostatic potential, HSE06's valence-band top lies 0.83 eV below r²SCAN's, and its conduction-band bottom 0.26 eV above r²SCAN's, whose gap is 3.61 eV with the supercell's settings. Unless it is said below, a deep level stays put while those edges move, so its depth changes by that edge's shift.", "At a charge of 0, it has 6 O at 2.22 Å, where In had 6 O at 2.17 Å. At a charge of +1 the defect has the localised hole. 50% of its orbital is on one O, with 24% on another O nearby. The first O's bond to B, of 1.37 Å, lengthens by 0.01 Å, its bond to In, of 2.15 Å, lengthens by 0.10 Å, and its bond to Er, of 2.22 Å, lengthens by 0.19 Å.", "The following capture's numbers are only for information, and aren't settled, since the energy of one of its two charges isn't. At a charge of +1 the defect can capture an electron from the conduction-band bottom, which frees 4.18 eV. The atoms then move, by 2.5 amu^½ Å in mass-weighted distance, and give 1.04 eV to phonons, so the emission peaks at 3.14 eV. Of that relaxation, 0.35 eV is the correction for the cell's size, mostly for the ions' polarisation beyond it. The motion and its forces are only those within the cell. By the forces that set off that motion, the phonons' mean energy is 79 meV, and so the Huang–Rhys factor is 13. That makes the band 0.68 eV wide at half its height in the cold, and 0.71 eV at 300 K. The two states' parabolas cross 2.4 eV up, which is the classical barrier to capture without light. Any error in HSE06's gap passes into these energies.", "A hole traps itself beside it by 0.52 eV, and in the perfect crystal by 0.49 eV, so the defect hardly binds it, and the energy and levels at a charge of +1 aren't counted.", "These numbers aren't settled, and are only for information. With the Fermi level at the valence-band top, the formation energy came out at −0.29 eV at a charge of +1. A localised carrier's energy is from an orbital of the distorted cell without it, and moves with its band edge from r²SCAN to HSE06. Counted from the valence-band top, the runs put the level (+1/0) at 0.52 eV."]}, "run_times": {"this_property": ["Our DFT code, r²SCAN single point (10 atoms, 108 k-points): 4 s on 4 vCPUs (AMD EPYC 9R45).", "Our DFT code, HSE06 single point (10 atoms, 4×4×4 k-mesh): 5 s on 16 vCPUs (AMD EPYC).", "Our DFT code, r²SCAN single point with band energies (10 atoms, 196 k-points, bands at 4 k-points): 6 s on 4 vCPUs (Intel Xeon 6975P-C).", "Our DFT code, r²SCAN DFPT Γ-point phonons, permittivity and Born charges with their ground state (10 atoms, 108 k-points, further k-points of its own for the field's response): 21 s on 4 vCPUs (Intel Xeon 6975P-C).", "pydefect, finite-size charge corrections, 15 runs: 2 to 4 s each on 4 vCPUs, summing to 40 s.", "Its runs, timed or not, include those on the perfect crystal, and any on an element, but not those behind its hull of competing phases."]}}